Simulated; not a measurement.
{"formula": "SrLa5Sb6", "space_group": "C2/m", "property": "Mössbauer parameters", "of": {"nucleus": "121Sb"}, "method": {"name": "r²SCAN+rVV10", "program": "dft", "known_error": "In our tests its isomer shifts missed 16 measured ones by 0.5 mm/s on average, and its quadrupole couplings missed 83 measured ones of various elements, three of them Sb's, by 10% in the median."}, "notes": ["The parameters are for atoms at rest. Velocities are for the γ ray of 37.13 keV. The coupling is eQVzz, for the ground level's tabulated quadrupole moment Q of −543 mb (Stone, IAEA, INDC(NDS)-0833, 2021). A site's number counts its element's sites in the structure's order.", "The isomer shift is against InSb, from the density at the nucleus by a straight line that is fitted to the measured shifts of 16 sites. In our tests that line put InSb itself at +0.47 mm/s, and not at zero. How well it ranks similar crystals hasn't been tested.", "Spin–orbit coupling is left out, which can move the gradients at and beside Sb. In our tests it moved some heavy elements' by next to nothing, and Bi's in Bi₂Se₃ by over half."], "caution": "Some of these results are doubtful; see the notes after them.", "values": {"sites": {"Sb1": {"isomer_shift_mm_per_s": 0.88, "quadrupole_coupling_mm_per_s": -0.46}, "Sb2": {"isomer_shift_mm_per_s": 0.87, "quadrupole_coupling_mm_per_s": 0.4}}, "mean_isomer_shift_mm_per_s": 0.87}, "structure": {"cell": {"a": 8.03, "b": 13.907, "c": 8.025, "beta": 109.47}, "sites": [["Sr", "2a", 0, 0, 0], ["La", "2d", 0, 0.5, 0.5], ["La", "4g", 0, 0.3328, 0], ["La", "4h", 0, 0.1647, 0.5], ["Sb", "4i", 0.2558, 0, 0.7474], ["Sb", "8j", 0.2453, 0.33, 0.7466]], "relaxed_in": "r²SCAN+rVV10", "starting_structure": "a calculated one from the Alexandria database"}, "ground_state": {"method": "r²SCAN+rVV10", "program": "dft", "energy_above_hull_meV_per_atom": 38, "magnetic_order": "none"}, "notes_on_the_results": {"notes": ["At Sb1, a coarser mesh of k-points changes the quadrupole coupling by 0.16 mm/s.", "So its gradient, in 10²¹ V/m², isn't given as a value: Vzz = +1.04 at 87° to its shortest bond (to La) and η = 0.87.", "At Sb2, a coarser mesh of k-points changes the quadrupole coupling by 0.16 mm/s.", "So its gradient, in 10²¹ V/m², isn't given as a value: Vzz = −0.92 along its bonds to La and Sr and η = 0.72.", "By Löwdin's projections, Sb1's valence shell holds 1.55 s and 3.89 p electrons, of which the p orbital along the axis of Vzz holds 1.28 electrons, and the two across it 1.31 each on average; Sb2's valence shell holds 1.55 s and 3.89 p electrons, of which the p orbital along the axis of Vzz holds 1.32 electrons, and the two across it 1.29 each on average. These counts move charge from anions to cations, so they compare only between sites with like neighbours, and to about 0.03 electron. In our tests an imbalance of under 0.2 electron followed the gradient poorly. In a few test crystals an s electron was worth about −19 mm/s of shift, and a p electron +1."]}, "run_times": {"this_property": ["r²SCAN+rVV10 single point with electric field gradients, 2 runs (12 atoms): 21 s (6×6×6 k-mesh) and 36 s (8×8×8 k-mesh) on 16 vCPUs (AMD EPYC).", "r²SCAN+rVV10 single point (12 atoms, 6×6×6 k-mesh): 32 s on 16 vCPUs (AMD EPYC).", "Together these used 24 vCPU-minutes."]}}